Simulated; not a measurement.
{"defect": "a vacancy of O", "place": "3.9 Å from the electrode's outer plane at interface 2, in the orthorhombic Hf₀.₅Zr₀.₅O₂", "stack": "orthorhombic Hf₀.₅Zr₀.₅O₂ between W(001) electrodes with 6.0 more O per nm²", "series": ["A vacancy of O (3-fold in the interior), in a stack of orthorhombic Hf₀.₅Zr₀.₅O₂ between W(001) electrodes with 6.0 more O per nm², by its depth"], "model": "The clean cell has 274 atoms and an area of 133 Å², with sides of 11.4 and 11.7 Å. It repeats the electrode and the oxide with no vacuum, so it's a shorted capacitor with two interfaces, whose outer planes of metal are 18.6 Å apart. The electrode is 6 atomic planes of bcc W(001). It's strained by +3.0% and −1.2% in the plane, to fit the oxide, which has r²SCAN's lattice. The oxide has 8 O atoms beyond its formula for each interface. Its interior is polarised across the layers, from interface 2 towards interface 1, and its planes of Hf and Zr alternate. From interface 1 to 2, its planes of 10 cations have 18, 20, 20, 20, 20, 20 and 18 O atoms before, between and after them. The learned potential PET-MAD annealed its faces from 2200 K, with springs that kept the electrode whole and the layers from mixing. r²SCAN took the lowest of 3 such stacks, tried 14 local disturbances on it (none of the last round lowered it by over 0.06 eV), and relaxed its atoms and period. It is one model, and a real interface has many structures. ", "method": "Plane-wave PAW DFT, with waves that fade out about a cutoff of 510 eV and end at 561, a shifted 2×2×1 k-mesh and 0.2 eV of Gaussian smearing, extrapolated to none. The meta-GGA r²SCAN and the screened hybrid HSE06 each relaxed all the atoms, and the meta-GGA LAK is a single point on r²SCAN's structures. Each functional's last run had a search for lower electronic states, and a free spin unless a note says otherwise. A hybrid gives the oxide the widest gap of these, and is the least suited to the metal. The learned potential PET-MAD relaxed 8 starts at this site. r²SCAN relaxed 1 of the resulting forms and the unrelaxed site, and then the lowest with its ions moved as for a higher and a lower charge. HSE06 began from r²SCAN's lowest, from any near rival of another charge, from the unrelaxed site, and with those moves if a level lay near the Fermi level. Before r²SCAN's lowest form was chosen, another learned potential relaxed 64 distortions of the best so far, which gave no new form to try. The lattice is the clean stack's. Every formation energy includes r²SCAN's step to a 4×4×1 mesh, which is −0.02 eV. The oxide's band edges are its bulk's in the same functional, lined up by the potential at its inner atoms. The cell is neutral, so any charge on the defect comes from the electrodes, whose Fermi level sets it. Every value is for this cell's 7.5 × 10¹³ defects per cm², with no correction to a lone defect. Inside the oxide that density favours smaller charges, lowers a positive defect's levels and raises a negative one's. No value has vibrations or temperature.", "known_errors": "Against 10 measured barriers for electrons, in stacks with stoichiometric interfaces, HSE06 was 1.34 eV off on average (42% of their size), mostly too low. That failed our check, as it did no better between like cases than predicting no change. Against 8 measured barriers for electrons, in stacks with oxidised interfaces, HSE06 was 0.80 eV off on average (25% of their size), mostly too low. That failed our check, as it did no better between like cases than predicting no change. A defect's shift of the barrier had the measured sign in 9 of 9 cases in HSE06, as a median over sites, though 7 of those medians were under 0.1 eV. No formation energy or size of a shift was checked. Where this model's barriers differ from a real gate's, a defect inside the oxide can take another charge there, and its energy differs by about its charge times that. In r²SCAN, doubling the cell's area (at one k-point) lowered the formation energies of charged defects inside the oxide by 0.07 to 0.21 eV in HfO₂ (four cases, averaging 3.5% of their mean size) and by 0.4 to 0.5 eV in SiO₂ (three, 23%). It moved two in amorphous Al₂O₃ by −0.1 and +0.7 eV, the second of which had rebuilt the small cell's glass, and two at an interface by up to 0.06 eV. A harder search, from other random starts, agreed within 0.02 eV in 22 of 23 sampled cases, and lowered one O vacancy in a glass by 1.4 eV (23%). Both used only PET-MAD. Further starts from another learned potential lowered 5 of 50 cases by over 0.1 eV, by a median of 0.4 eV (19%) and up to 4.8, and the method says whether this case had those. No search annealed, so a lower form can still be missed, above all in a glass.", "notes": ["In HSE06 and r²SCAN the bonding also changed over 5 Å from the defect (W13–O256, W69–O79, Zr210–O229 and Zr212–O231), which is particular to this model, and the bands' shifts include that dipole."], "conventions": "A formation energy exchanges atoms with O₂ molecules. Edges and peaks count from the Fermi level, and the near atoms' places from the defect, with z rising through the oxide from interface 1 to 2. The barrier runs from the Fermi level to the oxide's conduction edge, and HSE06's is for its own relaxed stack. The bands' shift fades towards a far electrode because the two are shorted. The barrier's shift follows that of the bands back to the nearer interface, and a positive one raises the electrode's effective work function. A peak is one in the density of Kohn–Sham states on the oxide's atoms near the defect, between −5 and +2.8 eV, and isn't a charge transition level. An orbital of both spins that lay wholly on those atoms would count as two states. The energy of moving this site's O atom elsewhere is the vacancy's formation energy plus that of the O in its new place, in a separate cell with r²SCAN's structure, so the two don't interact. A negative scavenging energy means that the electrode's interior would take it. An O that is added at the interface often takes another's site and pushes that one along it or into the oxide, so its energy depends on this model's structure.", "the_site_in_the_clean_stack_in_r²SCAN": [{"atom": "O234", "bonds_angstrom": ["Hf 2.09", "Zr 2.10", "Hf 2.15"], "bader_charge": -1.34}], "formation_energy_eV": {"HSE06": 3.99, "LAK": 4.19, "r²SCAN": 4.23}, "scavenging_energies_eV": {"between the electrode's inner atoms": {"HSE06": 4.28, "LAK": 4.49, "r²SCAN": 4.13}}, "moving_its_O_to_the_nearer_interface_eV": {"HSE06": 0.94, "LAK": 1.29, "r²SCAN": 0.99}, "electron_barrier_of_the_clean_interface_eV": {"HSE06": 2.02, "LAK": 1.74, "r²SCAN": 1.69}, "shift_of_that_barrier_eV": {"HSE06": 0.02, "LAK": 0.02, "r²SCAN": 0.04}, "agreement_of_the_functionals": {"formation_energy": "the same sign in all, with a spread of 0.24 eV, or 6% of its mean size", "shift_of_the_barrier": "within 0.02 eV of zero in some, with a spread of 0.02 eV"}, "relaxed_structure": {"HSE06": {"bonds_angstrom": {"Hf245": {"O251": 2.09, "O249": 2.09, "O274": 2.11, "O269": 2.17, "O227": 2.18, "O233": 2.21, "O223": 2.3}, "Zr214": {"O190": 2.04, "O204": 2.04, "O224": 2.09, "O220": 2.13, "O203": 2.21, "O193": 2.23, "O233": 2.7}, "Hf244": {"O269": 2.06, "O254": 2.07, "O220": 2.11, "O235": 2.14, "O257": 2.14, "O258": 2.3, "O226": 2.35}}, "distances_across_the_vacancy_angstrom": {"Zr214–Hf244": {"now": 3.93, "clean": 3.43}, "Hf245–Zr214": {"now": 4.1, "clean": 3.73}, "Hf245–Hf244": {"now": 3.99, "clean": 3.76}}, "new_bonds_between_host_atoms_angstrom": {"W13–O256": 2.19, "W69–O79": 2.54, "Zr210–O229": 2.49, "Zr211–O230": 2.58, "Zr212–O231": 2.55, "Zr214–O233": 2.7, "Hf241–O273": 2.39, "Hf242–O274": 2.79, "Hf244–O258": 2.3, "Hf245–O269": 2.17, "Hf248–O253": 2.47}, "broken_bonds_angstrom": {"W4–O254": 2.86, "O220–Hf241": 3.17, "Hf242–O255": 3.18}, "largest_move_of_a_host_atom_angstrom": {"within 5 Å": 0.88, "beyond": 0.48}, "near_atoms_angstrom": {"O269": [0.81, 0.48, 1.82], "O220": [-1.11, 1.67, -0.55], "O233": [-0.57, -2.06, -0.08], "Zr214": [-1.29, -0.07, -1.75], "Hf245": [1.21, -1.55, 1.14], "Hf244": [0.02, 2.25, 1.14], "O223": [2.56, -0.48, -0.37], "O203": [0.52, 0.89, -2.57], "O224": [-2.76, -0.53, -0.34], "O235": [1.71, 2.25, -0.17], "O257": [-1.74, 1.35, 1.94], "O274": [-0.39, -1.49, 2.52], "O204": [-0.21, -1.59, -2.58], "Zr215": [2.35, 1.07, -1.8], "Hf242": [-2.38, -2.47, 0.82], "O227": [1.83, -3.02, -0.34], "O249": [3.01, -1.04, 2.07], "O190": [-1.96, 1.39, -3.0], "O226": [-0.23, 4.1, -0.3], "O193": [-2.92, -1.06, -2.92], "O251": [1.52, -3.36, 2.14], "O258": [1.86, 3.18, 2.18], "O254": [-0.79, 3.84, 2.19]}}, "r²SCAN": {"bonds_angstrom": {"Hf245": {"O251": 2.09, "O249": 2.09, "O274": 2.11, "O227": 2.17, "O269": 2.18, "O233": 2.21, "O223": 2.27}, "Zr214": {"O204": 2.04, "O190": 2.06, "O224": 2.1, "O220": 2.13, "O203": 2.21, "O193": 2.22, "O233": 2.66}, "Hf244": {"O269": 2.06, "O254": 2.07, "O220": 2.09, "O235": 2.13, "O257": 2.16, "O258": 2.3, "O226": 2.33}}, "distances_across_the_vacancy_angstrom": {"Zr214–Hf244": {"now": 3.92, "clean": 3.44}, "Hf245–Zr214": {"now": 4.07, "clean": 3.72}, "Hf245–Hf244": {"now": 3.99, "clean": 3.76}}, "new_bonds_between_host_atoms_angstrom": {"W13–O256": 2.21, "W69–O79": 2.44, "Zr210–O229": 2.49, "Zr211–O230": 2.56, "Zr212–O231": 2.54, "Zr214–O233": 2.66, "Hf241–O273": 2.38, "Hf242–O274": 2.78, "Hf244–O258": 2.3, "Hf245–O269": 2.18, "Hf248–O253": 2.42}, "broken_bonds_angstrom": {"W4–O254": 2.79, "O220–Hf241": 3.17, "Hf242–O255": 3.16}, "largest_move_of_a_host_atom_angstrom": {"within 5 Å": 0.93, "beyond": 0.52}}}, "electrons": {"HSE06": {"oxide_edges_nearest_the_defect_in_the_clean_stack_eV": {"valence": -3.59, "conduction": 1.98}, "those_edges_as_the_layer_of_defects_shifts_them_eV": {"valence": -3.76, "conduction": 1.8}, "peaks_that_it_adds_in_that_gap": "none found", "bader_electrons_gained_by_the_electrode": 0.86, "bader_charges": {"Hf245": 2.76, "Zr214": 2.72, "Hf244": 2.77}, "their_changes_from_the_clean_stack": {"Hf245": -0.04, "Zr214": -0.03, "Hf244": -0.01}, "spin_on_the_near_atoms_muB": 0.0, "shift_of_the_oxide's_bands_eV_by_distance_from_that_interface": {"4 Å": -0.15, "7 Å": 0.01, "10 Å": 0.01, "12 Å": 0.02, "15 Å": -0.01}}, "LAK": {"oxide_edges_nearest_the_defect_in_the_clean_stack_eV": {"valence": -2.9, "conduction": 1.68}, "those_edges_as_the_layer_of_defects_shifts_them_eV": {"valence": -3.06, "conduction": 1.52}, "peaks_that_it_adds_in_that_gap": "none found", "bader_electrons_gained_by_the_electrode": 0.88, "bader_charges": {"Hf245": 2.76, "Zr214": 2.71, "Hf244": 2.78}, "their_changes_from_the_clean_stack": {"Hf245": -0.04, "Zr214": -0.03, "Hf244": -0.02}, "spin_on_the_near_atoms_muB": 0.0, "shift_of_the_oxide's_bands_eV_by_distance_from_that_interface": {"4 Å": -0.15, "7 Å": 0.02, "10 Å": 0.02, "12 Å": 0.03, "15 Å": 0.0}}, "r²SCAN": {"oxide_edges_nearest_the_defect_in_the_clean_stack_eV": {"valence": -2.82, "conduction": 1.63}, "those_edges_as_the_layer_of_defects_shifts_them_eV": {"valence": -2.97, "conduction": 1.48}, "peaks_that_it_adds_in_that_gap": "none found", "bader_electrons_gained_by_the_electrode": 0.84, "bader_charges": {"Hf245": 2.71, "Zr214": 2.67, "Hf244": 2.73}, "their_changes_from_the_clean_stack": {"Hf245": -0.04, "Zr214": -0.03, "Hf244": -0.02}, "spin_on_the_near_atoms_muB": 0.0, "shift_of_the_oxide's_bands_eV_by_distance_from_that_interface": {"4 Å": -0.14, "7 Å": 0.03, "10 Å": 0.02, "12 Å": 0.03, "15 Å": 0.0}}}, "run_times": ["search of the defect's forms with the learned potential PET-MAD, 3 runs (273 to 275 atoms): 125 to 685 s each on 16 vCPUs (AMD EPYC, Intel Xeon).", "relaxation with r²SCAN, 19 runs (273 to 275 atoms): 97 to 1,273 s each on 32 vCPUs (AMD EPYC, Intel Xeon).", "single point with r²SCAN, 8 runs (273 to 275 atoms): 347 to 1,654 s each on 32 vCPUs (AMD EPYC, Intel Xeon).", "relaxations with a learned potential, and not DFT, 3 runs (273 to 275 atoms): 10 to 13 s each on one shared H100.", "single point with HSE06, 4 runs (274 to 275 atoms): 232 to 420 s each on one H200.", "relaxation with HSE06, 2 runs (274 atoms): 52 to 59 s each on one H100.", "relaxation with HSE06, 2 runs (273 atoms): 67 to 198 s each on one H200.", "single point with HSE06 (273 atoms): 239 s on one H100.", "single point with LAK, 3 runs (274 to 275 atoms): 2,772 to 4,591 s each on 32 vCPUs (AMD EPYC).", "single point with LAK (273 atoms): 115 s on one H100.", "survey of an interstitial's places with the learned potential PET-MAD, 2 runs (275 atoms): 185 to 236 s each on 16 vCPUs (AMD EPYC).", "single point with PBEsol, 3 runs (274 to 275 atoms): 509 to 1,159 s each on 32 vCPUs (AMD EPYC, Intel Xeon)."]}